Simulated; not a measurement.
{"fragment": "HCl", "formula": "HCl", "covered_by": "Cl*, 14 in the cell, or 8.8 a nm²", "face": "MnP-type RhSi(011)", "about": "Part of a network of reactions for the thermal atomic layer deposition of RhSi on itself. The slab was cut from the crystal at rev-vdW-DF2's lattice (a = 5.570, b = 3.107, c = 6.393 Å), and is 7.0 Å thick, with its lowest 50% of atoms held and Si outermost. In rev-vdW-DF2 it had the lowest surface energy of 38 endings of 9 low-index faces that aren't polar, each in its smallest cell, at chemical potentials midway between those of the film's equilibria with its two neighbouring solids. In rev-vdW-DF2's tests of this slab with Cl, CO and an adatom, a finer k-mesh than the energies' moved an energy of adsorption by up to 0.02 eV (1.2%), and more held layers by 0.05 eV (3.8%), where the percentages are of those energies' mean size. The film is taken to be this form of the crystal, though it may grow in another, or be amorphous.", "method": "Plane-wave PAW DFT in our DFT code. rev-vdW-DF2 made the structures and vibrations, from starts that learned potentials proposed, and r²SCAN+rVV10, optB88-vdW and RPBE are single points on those structures. optB88-vdW is close kin to rev-vdW-DF2, so their agreement shows little. RPBE has no dispersion, so it binds large fragments too weakly, to the slab and to each other. A star marks what is adsorbed. Energies are electronic, with no zero-point energy unless they say so. PET-MAD ran with D3 dispersion. The slab is Rh48Si48, with its lowest 48 atoms held, in a cell of 1.58 nm² by 25 Å, with a dipole correction. Its k-mesh is 2×2 shifted for structures and 2×2 shifted for energies, which are extrapolated from a Gaussian smearing of 0.2 eV. Each energy had a search for lower electronic states. rev-vdW-DF2's also tested for a magnet, and the other methods have spin only where it found one. In a bond or a structure the slab's atoms are marked (s) and the layer's (l), and z is from the slab's highest atom under the layer alone. Atoms count as bonded within 1.22 times the sum of their covalent radii plus 0.1 Å, and hollows of different stacking aren't told apart. Wavenumbers are with the slab held still, so by the reduced mass the stretch of a bond to one of its atoms is too low, by up to about half where that atom is much the lighter. The layer is held still too, so the stretch of a heavy atom's bond to one of its light atoms can be several times too low. The layer's copies are spectators, and whatever the equation names is added to them. Every structure has that same count, which stay whole on the slab but are arranged anew, and its energy is taken against the layer alone, as its own search arranged it, which needn't be the lowest way. What is added can squeeze the spectators into the rest of a small cell, which can cost more than on a wide face at this coverage. Only a metal atom that is added, bare or in a complex, may bond to spectators, and not if one of its ligands is their like. Any other bond to one counts as another species, and so as another step. Whether such a layer would form, or last at a process's temperature, isn't tested here.", "the_layer_alone_in_rev-vdW-DF2": {"copies_by_their_bonds": {"Cl to 1 Si": 8, "Cl to 2 Rh": 6}}, "known_errors": ["Against 9 binding energies of H, O and small molecules on Ru, Rh and Ir, derived from measurements, the mean absolute error was 0.33 eV (29% of the mean size) in rev-vdW-DF2, 0.49 (43%) in r²SCAN+rVV10, 0.33 (29%) in optB88-vdW and 0.29 (25%) in RPBE. In rev-vdW-DF2, all of them were too strong. RPBE's error is mostly that of NH₃ and two alkanes, which it binds too weakly or not at all. In rev-vdW-DF2, 7 differences between them of over 0.2 eV (0.61 on average) were 25% off, and 100% had the right sign. So rev-vdW-DF2 missed our pass mark (0.2 eV and 25%, with differences under 50% off and 85% right in sign). Trends between faces are barely tested. No measured case had a halogen, a precursor or a large ligand, or was on Mo or a compound.", "That check is of clean faces. Among spectators only two values were checked, water's binding among O on Ru and CO's barrier to burning among O on Rh (with 0.44 of a layer, against the measured 0.5), and the mean absolute error was 0.18 eV (20% of the mean size) in rev-vdW-DF2, 0.33 (37%) in r²SCAN+rVV10, 0.18 (21%) in optB88-vdW and 0.27 (30%) in RPBE. These are too few for a pass.", "A lower arrangement may exist. A fragment that is no step's reactant has seldom had such a start.", "Of 161 random states and tops on covered faces, a search twice as long from another seed found one lower by over 0.1 eV for 29 (18%), by 1.12 eV at most, and only a higher one for 25. It found one for 1 of the 2 that had none.", "In 14 random cases with no spin in the narrower cells, VASP's r²SCAN+rVV10 gave the saddles' heights over their two ends within 0.008 eV of this program's on average (1.0% of their mean size), and 0.04 eV at worst."], "search": "The learned potential PET-MAD relaxed 64 starts, and then 32 changes to the lowest. Some were set aside, as it bonded to a spectator (6 starts). Another learned potential relaxed the lowest again. DFT relaxed 5 of the proposed structures.", "reaction": "HCl(g) → HCl*", "its_energy_eV": {"covered": {"rev-vdW-DF2": -0.22, "r²SCAN+rVV10": -0.29, "optB88-vdW": -0.23, "RPBE": 0.65, "range": "0.94 eV, 271% of their mean size (0.07 eV without RPBE)", "signs": "differ, but only by RPBE's"}, "clean": {"rev-vdW-DF2": -0.34, "r²SCAN+rVV10": -0.37, "optB88-vdW": -0.37, "RPBE": 0.01}}, "rise_from_the_clean_face_eV": {"rev-vdW-DF2": 0.11, "r²SCAN+rVV10": 0.08, "optB88-vdW": 0.13, "RPBE": 0.64, "range": "0.56 eV, 233% of their mean size (0.05 eV without RPBE)", "signs": "agree"}, "in_rev-vdW-DF2": {"bonded": "Cl to 1 Rh", "bonded_on_the_clean_face": "no bond to the slab", "bonds_to_the_slab_Å": {"Cl1–Rh(s)": [2.6]}, "own_bonds_Å": {"Cl1–H2": 1.35}, "bader_charge_e": 0.05, "bader_charges_e": {"Cl1": -0.3, "H2": 0.35}, "work_function_eV": {"the_layer_alone": 6.07, "with_it": 5.98}, "wavenumbers_cm-1": "111 131 176 561 667 2054", "to_the_nearest_spectators_Å": ["H2–Cl(l) 1.97", "Cl1–Cl(l) 3.23", "Cl1–Cl(l) 3.30"], "structure_Å": "Cl1 0.00 0.00 1.60; H2 -0.88 -1.03 1.58; Rh(s) 0.92 -0.47 -0.78; Cl(l) -1.94 -2.62 1.11; Cl(l) 3.16 0.52 2.07; Cl(l) -3.24 0.42 2.02"}, "notes": ["HCl* is bound differently on the clean face (no bond to the slab), so the two faces' values are of unlike states."], "run_times": ["a search for a fragment's layers with the learned potential PET-MAD (116 atoms): 2,883 s on 16 vCPUs (AMD EPYC).", "anneals by molecular dynamics, and relaxations with a learned potential, and not DFT (110 atoms): 41 s on one shared H100.", "relaxations with a learned potential, and not DFT, 2 runs (110 to 112 atoms): 1 to 2 s each on one shared H100.", "rev-vdW-DF2 relaxation of a slab in our DFT code, 10 runs (110 to 112 atoms): 100 to 686 s each on 16 vCPUs (AMD EPYC, Intel Xeon).", "rev-vdW-DF2 single point on a slab in our DFT code, with a search for lower electronic states, 5 runs (110 to 112 atoms): 44 to 630 s each on 16 vCPUs (AMD EPYC, Intel Xeon).", "a search for a fragment's poses with the learned potential PET-MAD (98 atoms): 160 s on 16 vCPUs (AMD EPYC).", "a search for a fragment's poses among spectators with the learned potential PET-MAD (112 atoms): 405 s on 16 vCPUs (Intel Xeon).", "r²SCAN+rVV10 single point on a slab in our DFT code, with a search for lower electronic states, 2 runs (110 to 112 atoms): 216 to 350 s each on 16 vCPUs (Intel Xeon).", "optB88-vdW single point on a slab in our DFT code, with a search for lower electronic states, 2 runs (110 to 112 atoms): 77 to 144 s each on 16 vCPUs (AMD EPYC, Intel Xeon).", "RPBE single point on a slab in our DFT code, with a search for lower electronic states, 2 runs (110 to 112 atoms): 38 to 61 s each on 16 vCPUs (Intel Xeon).", "rev-vdW-DF2 force constants of an adsorbate by finite differences in our DFT code (112 atoms): 223 s on 16 vCPUs (AMD EPYC)."]}